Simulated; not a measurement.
{"formula": "YMnTe3", "space_group": "P2_1/m", "property": "band gap", "method": {"name": "HSE06, without phonons or spin–orbit coupling", "program": "dft", "known_error": "In our tests HSE06 left no gap in two magnets that are measured to have one of about 1 eV or more."}, "notes": ["The calculation keeps the crystal's symmetry, so it could miss a gap that needs orbitals or charges to order, or atoms to pair.", "The remaining notes are on the crystal's structure and ground state.", "r²SCAN+rVV10 can give a metal moments that are too large, or that the real one lacks, and can choose the wrong order."], "structure": {"cell": {"a": 7.858, "b": 4.198, "c": 8.562, "beta": 94.03}, "sites": [["Y", "2e", 0.1231, 0.25, 0.2852], ["Mn", "2e", 0.6466, 0.25, 0.1626], ["Te", "2e", 0.1214, 0.25, 0.9012], ["Te", "2e", 0.5982, 0.25, 0.8352], ["Te", "2e", 0.7764, 0.25, 0.4635]], "relaxed_in": "r²SCAN+rVV10", "starting_structure": "a calculated one from the Alexandria database"}, "values": {"band_gap_eV": 0.0}, "ground_state": {"method": "r²SCAN+rVV10", "program": "dft", "energy_above_hull_meV_per_atom": 76, "band_gap_eV": 0.0, "band_gap_with_spin_orbit_eV": 0.0, "magnetic_order": "ferromagnetic"}, "notes_on_the_results": {"notes": ["It isn't counted as a half-metal in HSE06: the minority spin has a gap of 0.85 eV, but the Fermi level lies at or beyond its lower edge."]}, "run_times": {"this_property": ["HSE06 single point with band energies (10 atoms, 72 k-points, bands at 13 k-points, spin-polarised): 82 s on 16 vCPUs (AMD EPYC).", "HSE06 single point with band energies (10 atoms, 72 k-points, bands at 13 k-points, spin-polarised): 55 s on 32 vCPUs (AMD EPYC).", "PBEsol+U single point, 2 runs (10 atoms, 8 k-points, spin-polarised): 7 to 8 s each on 4 vCPUs (AMD EPYC).", "PBEsol+U search for the lowest filling of the orbitals (10 atoms, 8 k-points, spin-polarised, light settings): 8 s on 4 vCPUs (AMD EPYC).", "Together these used 53 vCPU-minutes."]}}